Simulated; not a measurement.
{"formula": "CaY2ZrO6", "space_group": "R3", "property": "point defect", "of": {"defect": "N on O's site", "site": ["O", "9b", 0.01, 0.3697, 0.7807]}, "method": {"name": "DD-RSH-CAM supercell at one k-point, with the atoms held where r²SCAN left them after a search in PBEsol, and corrected for its size", "program": "VASP 6.6.1, with our DFT code for the band gap and the permittivities, and pydefect 0.10.1 for the correction", "known_error": "Four deep acceptors' levels were 0.4 to 1.2 eV deeper than measured."}, "notes": ["The remaining notes are on the crystal's structure and ground state.", "The gap in r²SCAN is typically 20 to 30% too narrow, by our tests."], "caution": "Some of these results are doubtful; see the notes after them.", "values": {"host_band_gap_eV": 7.58, "stable_charges": null, "transition_levels": [{"charges": "+3/+2", "above_valence_band_eV": 2.33, "below_conduction_band_eV": 5.26}, {"charges": "+2/0", "above_valence_band_eV": null, "below_conduction_band_eV": null}, {"charges": "0/-1", "above_valence_band_eV": 3.51, "below_conduction_band_eV": 4.07}]}, "structure": {"cell": {"a": 5.707, "c": 14.949}, "sites": [["Ca", "3a", 0, 0, 0], ["Y", "3a", 0, 0, 0.2188], ["Y", "3a", 0, 0, 0.7207], ["Zr", "3a", 0, 0, 0.5086], ["O", "9b", 0.01, 0.3697, 0.7807], ["O", "9b", 0.0586, 0.6748, 0.2741]], "relaxed_in": "r²SCAN", "starting_structure": "a calculated one from the Alexandria database"}, "ground_state": {"method": "r²SCAN", "program": "our DFT code", "energy_above_hull_meV_per_atom": 43, "magnetic_order": "none"}, "notes_on_the_results": {"notes": ["Charges from +3 to −1 were calculated, in a supercell of 60 atoms whose images lie 10.0 Å apart. There, at one mean-value k-point, away from Γ, VASP relaxed 21 defect structures with PBEsol, and then, with r²SCAN, the best at each charge that the defect held. A relaxation stops, often at its first step in the second functional, once it is predicted to gain under 4 meV more in the first or 8 meV in the second, and that gain is counted. One that runs out of steps may have up to 50 meV left. The size correction (after Kumagai and Oba) uses a static permittivity of 14.8 to 15.3 by axis. Of two sites it is on the one that is lowest at a charge of −1, by 0.30 eV in PBEsol. Its other charges were started only there, and on another site its levels may differ.", "VASP then ran DD-RSH-CAM on five of the defect's structures and on the perfect cell, with the atoms held. Those are the states that were stable in r²SCAN or might become so, and the hybrid hasn't tested any other charge. The valence-band top is the perfect cell's highest level, moved by r²SCAN's step from its k-point to the true top, and the gap of 7.6 eV is DD-RSH-CAM's by our DFT code. DD-RSH-CAM's share of exact exchange falls from 100% at short range to 26% at long range, which is the inverse of the crystal's electronic permittivity, and is half way between at 0.3 Å. Where a band edge is made of d levels whose shell isn't full, DD-RSH-CAM's gap can be far too wide: by 1 to 3 eV in the monoxides from MnO to NiO (Liu et al., 2020, J. Phys.: Condens. Matter 32, 015502). In our tests it is 0.7 eV too wide in TiO₂, whose shell is empty, and in LiCoO₂, whose cobalt has no moment, it is 6.5 eV where HSE06 gives 4.2.", "The study in r²SCAN has these doubts. The closed shell at a charge of +1 came out unstable beside a stable open one, from whose structure it wasn't started. So a lower form or spin of it may have been missed, and its energy and levels aren't settled. The hybrid ran only on its structures, so a level beside a charge of +1 isn't settled here either.", "As the Fermi level rises through the gap, the defect's charge seems to go from +3 to +2, then 0, then −1. (+3/+2) lies 2.33 eV above the valence-band top and 5.26 eV below the conduction-band bottom. (+2/0) isn't settled, and came out 2.83 eV above the valence-band top and 4.75 eV below the conduction-band bottom. It takes more than one electron at once (negative U), and there the charge +1 lies 0.43 eV higher. (0/−1) lies 3.51 eV above the valence-band top and 4.07 eV below the conduction-band bottom.", "Counting from the valence-band top, the study from r²SCAN's energies, in HSE06's gap of 6.2 eV, has (+3/+2) at 1.32 eV; (+2/0) at 1.79 eV; (0/−1) at 2.34 eV. That puts (+3/+2) 4.91 eV, (+2/0) 4.44 eV and (0/−1) 3.89 eV below HSE06's conduction-band bottom. Not all of that study's levels are settled.", "At a charge of −1, it has 1 Zr at 2.01 Å, 2 Y at 2.24 to 2.32 Å and 1 Ca at 2.42 Å, where O had 1 Zr at 2.08 Å, 2 Y at 2.27 to 2.37 Å and 1 Ca at 2.46 Å. At a charge of 0, with one unpaired electron and 81% of the atoms' spin on one N, it has 1 Zr at 2.15 Å, 2 Y at 2.32 to 2.40 Å and 1 Ca at 2.47 Å, where O had 1 Zr at 2.08 Å, 2 Y at 2.27 to 2.37 Å and 1 Ca at 2.46 Å. At a charge of +2, with one unpaired electron and 67% of the atoms' spin on one N, it has 1 O at 1.38 Å and 1 Ca at 2.44 Å, where O had 1 Zr at 2.08 Å, 2 Y at 2.27 to 2.37 Å and 1 Ca at 2.46 Å (of which 2 Y are now 2.56 to 2.89 Å away and 1 Zr is now 2.31 Å away), and lies 0.8 Å off the site, and one O atom has moved 1.2 Å towards the defect's site. At a charge of +3, it has 2 O at 1.45 to 1.48 Å and 1 Ca at 2.66 Å, where O had 1 Zr at 2.08 Å, 2 Y at 2.27 to 2.37 Å and 1 Ca at 2.46 Å (of which 2 Y are now 2.50 to 3.72 Å away and 1 Zr is now 2.39 Å away), and lies 1.3 Å off the site, and 2 O atoms have moved 0.8 to 1.0 Å towards the defect's site.", "At a charge of +3, DD-RSH-CAM leaves a force of 0.9 eV/Å, net of any in the perfect cell, on an atom, so that state might gain up to some tenths of an eV by relaxing.", "No charge more positive than +3 was calculated, though it may reach one, so a level may be missing. Only the nearest neighbours are listed, so longer bonds may be left out."]}, "run_times": {"this_property": ["Our DFT code, r²SCAN DFPT permittivity and Born charges with their ground state (10 atoms, 4×4×4 k-mesh, further k-points of its own for the field's response): 9 s on 16 vCPUs (AMD EPYC).", "Our DFT code, RPA@r²SCAN dielectric matrix at one q-point with its ground state (10 atoms, 4 k-points, 1,262 empty bands, 150 eV screening cutoff): 5 s on 16 vCPUs (AMD EPYC).", "Our DFT code, DD-RSH-CAM single point (10 atoms, 50 k-points): 28 s on 16 vCPUs (Intel Xeon).", "Our DFT code, DD-RSH-CAM's screened stand-in single point with band energies (10 atoms, 50 k-points, bands at 6 k-points): 65 s on 16 vCPUs (Intel Xeon).", "Our DFT code, r²SCAN single point (10 atoms, 4×4×4 k-mesh): 6 s on 4 vCPUs (AMD EPYC).", "Our DFT code, HSE06 single point with band energies (10 atoms, 50 k-points, bands at 6 k-points): 74 s on 16 vCPUs (AMD EPYC).", "Our DFT code, r²SCAN single point with band energies (10 atoms, 5×5×5 k-mesh, bands at 4 k-points): 5 s on 4 vCPUs (AMD EPYC).", "Our DFT code, r²SCAN DFPT Γ-point phonons, permittivity and Born charges with their ground state (10 atoms, 4×4×4 k-mesh, further k-points of its own for the field's response): 19 s on 16 vCPUs (AMD EPYC).", "pydefect, finite-size charge corrections, 27 runs: 2 to 3 s each on 4 vCPUs, summing to 57 s.", "Its runs, timed or not, include those on the perfect crystal, and the semilocal search for the defect's structures."]}}